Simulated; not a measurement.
{"material": "amorphous SiO₂/largely crystalline HfO₂ with an oxide layer of 75% Ta and 25% Sn", "family": "dipole layers between amorphous silica and largely crystalline hafnia", "design": {"dopant": "Ta", "codopant": "Sn", "share": 25}, "added_cations_1e14_per_cm2": {"Sn": 1.81, "Ta": 5.44}, "method": "Learned potentials made this structure. NEP89 quenched the two films, and PET-MAD relaxed them, and then, with every mass set to 25 u, melted the middle of the stack at 5000 K, held it at 3200 K for 4.5 ps, cooled it to 1400 K in 9 ps and then to 100 K, and relaxed it. r²SCAN at 500 eV (PAW, Γ point, dipole correction) then relaxed it for up to 12 steps, towards 0.12 eV/Å. Atoms tagged 0 stayed where the potentials put them, and those tagged 2 moved as one body. The undoped stacks' and crystalline oxides' values were calculated beforehand in the DFT code, with the same PAW files. A threshold shift is the vacuum step of a blank, which is the same stack with a layer of HfO₂, less this stack's.", "check_against_measurements": "This method missed its check: for six elements, differences between mean shifts were 0.32 V off, where 0.25 was allowed and predicting no change gives 0.44. That supports a large change's direction, and not its size. The other quantities are unchecked. No measured shift was compared for Sn.", "limits": "There is no silicon channel, gate metal or fixed charge, and the layer was put at the interface by hand. The potentials have no explicit long-range electrostatics. PET-MAD's energies favour large dipoles more than r²SCAN's do, so it probably exaggerates differences between layers. The slab's free faces can set its gap. The melt's height is fixed by an assumed volume for each oxide, which the added thickness mostly repeats.", "note": "This is one small glass. Its step scatters from glass to glass by 0.6 to 1.2 V, depending on the layer, so only the mean of many is a prediction. A state's shares are as the DFT code divides it among the atoms, and another division would give other shares.", "zero_of_the_shifts": "The blank only adds HfO₂ to HfO₂, which should shift nothing, yet its vacuum step lies 0.26 ± 0.05 V from that of the stack with no layer, for an unknown cause. So the zero of these shifts is unsure by about that much, and those from the blank were mostly more negative than the measured ones. This layer's mean shift is negative from the blank and positive from the stack with no layer, so the calculation doesn't show which way it moves a threshold.", "threshold_shift_of_all_cells_V": {"mean": -0.155, "standard_error": 0.073, "cells": 118, "mean_from_the_stack_with_no_layer": 0.145}, "r2SCAN": {"vacuum_step_hafnia_less_silica_eV": -2.015, "slab_gap_eV": 3.826, "highest_filled_state_shares": {"O": 0.95, "Si": 0.01, "Hf": 0.02, "Ta": 0.02, "Sn": 0.0}, "lowest_empty_state_shares": {"O": 0.42, "Si": 0.01, "Hf": 0.04, "Ta": 0.36, "Sn": 0.16}, "threshold_shift_V": 0.913, "largest_force_left_eV_per_angstrom": 0.09, "dopants": {"Sn": {"effective_coordination_number": 4.27, "oxygen_bond_angstrom": 1.988, "share_of_its_oxygens_on_Si": 0.56, "share_of_its_oxygens_on_Hf": 0.33}, "Ta": {"effective_coordination_number": 4.95, "oxygen_bond_angstrom": 1.933, "share_of_its_oxygens_on_Si": 0.31, "share_of_its_oxygens_on_Hf": 0.46}}, "Si_O_Si_bridges": 41, "oxygens_on_one_Si": 14, "O_O_bonds": 0}, "structure_from_the_learned_potentials": {"cell_angstrom": [10.5, 10.5, 30.0], "elements": "O Si O Si O O Si Si O Si O Si O O O O Si O O O O Si Si O O O Si O O O O O Si O O O O Si O O O O Si O O Si Si Si O O O Si O O Si O O O O O O Si Si O O O O O Si Si Si Si O O O O O Hf O Hf O Hf O O O O Hf O O O Hf O O O Hf Hf O O O O O Hf O O O Hf O O O O O Hf Hf Hf Hf Hf Hf O O Hf O O O O Hf Hf O Hf O O Hf O Hf O O O O Hf Hf Hf O O O O O Ta O O O Sn O O O O O O O O Ta Ta Ta O O O Ta Sn O O O Ta O", "tags": "110001111000001110101000011001101010100010010100000011001001111111111100121211121111221212211211111221221222122112122122212212122222111122121211111111111111111111111111111", "positions_angstrom": [[10.243, 1.551, 15.144], [6.681, 2.221, 11.331], [5.775, 4.204, 5.72], [0.482, 7.724, 6.364], [7.397, 4.171, 7.73], [3.013, 4.135, 10.214], [5.667, 10.046, 11.153], [0.681, 6.612, 16.768], [6.373, 3.596, 12.107], [7.151, 4.893, 6.284], [1.87, 5.605, 8.599], [2.647, 4.184, 8.609], [4.549, 8.046, 6.622], [10.038, 4.964, 7.595], [6.836, 2.571, 9.772], [7.748, 5.183, 9.774], [6.656, 6.371, 9.818], [0.224, 9.252, 5.819], [7.604, 7.684, 9.886], [6.677, 8.81, 7.734], [5.482, 1.14, 11.55], [1.114, 0.074, 6.272], [10.056, 5.0, 5.964], [2.691, 8.866, 8.525], [0.391, 0.531, 7.64], [2.024, 9.099, 11.183], [2.971, 5.406, 11.281], [0.072, 7.45, 7.939], [1.223, 1.496, 5.491], [10.172, 5.997, 10.102], [0.155, 1.913, 12.484], [8.544, 4.627, 5.46], [3.092, 8.472, 10.111], [0.797, 4.043, 5.484], [2.088, 1.991, 14.39], [3.434, 2.932, 5.775], [6.886, 10.149, 10.075], [5.918, 7.465, 7.253], [4.088, 4.281, 7.874], [10.306, 6.548, 5.482], [1.974, 7.536, 13.338], [8.363, 1.619, 7.825], [0.286, 5.98, 8.62], [9.626, 3.538, 10.697], [2.669, 10.062, 6.325], [6.776, 5.157, 12.348], [9.507, 0.617, 8.448], [7.537, 9.067, 9.08], [5.611, 6.534, 8.545], [2.092, 7.518, 6.312], [8.942, 9.605, 8.552], [4.738, 3.371, 6.678], [8.121, 1.671, 11.856], [9.904, 1.096, 9.967], [7.131, 2.637, 8.215], [1.788, 3.089, 7.737], [8.412, 5.375, 12.201], [5.706, 2.26, 7.448], [6.842, 6.506, 6.316], [4.924, 8.038, 15.09], [4.482, 9.286, 10.344], [9.592, 2.015, 11.257], [2.07, 9.07, 12.823], [5.984, 6.114, 11.268], [3.934, 5.072, 12.578], [0.707, 9.754, 13.44], [5.997, 9.274, 12.515], [7.448, 8.326, 19.308], [0.583, 2.433, 13.957], [9.04, 5.027, 10.728], [1.808, 2.898, 6.1], [3.081, 8.616, 6.959], [2.026, 0.145, 16.466], [1.963, 9.027, 24.536], [7.477, 3.281, 19.566], [5.463, 9.025, 24.532], [7.009, 5.519, 18.679], [0.471, 6.659, 20.383], [9.761, 6.453, 17.644], [3.714, 2.628, 24.099], [2.03, 2.524, 20.008], [3.594, 1.249, 20.375], [6.703, 0.483, 18.785], [2.233, 7.796, 19.873], [3.716, 4.097, 22.708], [7.215, 4.096, 22.717], [5.594, 3.862, 18.545], [1.972, 6.584, 24.481], [10.343, 8.357, 19.344], [0.212, 4.1, 22.72], [7.212, 2.623, 24.103], [0.364, 4.928, 19.356], [5.441, 0.166, 20.915], [8.962, 6.583, 24.488], [3.822, 6.544, 20.308], [0.263, 1.3, 20.335], [6.213, 2.593, 17.097], [5.337, 7.925, 20.736], [2.108, 5.528, 20.962], [1.966, 3.776, 24.528], [7.217, 1.371, 22.517], [5.514, 9.309, 19.213], [3.721, 6.625, 22.522], [0.205, 1.374, 22.522], [3.86, 4.976, 18.959], [5.466, 5.214, 23.005], [0.21, 9.346, 22.723], [7.216, 6.624, 22.526], [4.688, 7.518, 18.348], [3.712, 9.345, 22.716], [8.961, 3.774, 24.536], [8.923, 4.573, 18.797], [2.126, 4.029, 18.503], [3.714, 7.876, 24.109], [1.683, 9.327, 18.596], [0.213, 7.879, 24.116], [8.963, 5.215, 23.012], [1.843, 0.065, 20.857], [5.464, 1.331, 24.468], [7.213, 7.876, 24.113], [3.712, 1.37, 22.517], [8.902, 0.591, 20.834], [7.215, 9.343, 22.718], [5.464, 6.581, 24.482], [8.84, 8.244, 17.801], [0.211, 2.627, 24.106], [6.787, 0.252, 14.914], [5.464, 10.459, 22.999], [0.215, 6.626, 22.531], [8.961, 9.026, 24.54], [1.961, 10.462, 23.005], [5.46, 3.773, 24.529], [6.99, 6.671, 20.422], [3.244, 6.878, 10.544], [5.116, 5.51, 16.25], [8.916, 5.843, 20.68], [1.961, 1.335, 24.473], [8.961, 10.463, 23.006], [7.08, 1.524, 20.403], [1.966, 5.216, 23.006], [5.106, 2.54, 19.993], [8.959, 1.332, 24.48], [9.558, 9.237, 16.286], [5.506, 5.358, 20.898], [4.528, 0.651, 15.864], [1.305, 5.792, 13.843], [7.453, 7.314, 16.632], [1.696, 5.48, 17.222], [5.977, 9.398, 17.17], [5.149, 9.81, 14.22], [3.613, 10.248, 18.959], [8.463, 0.98, 16.999], [4.318, 3.126, 14.919], [3.685, 2.832, 17.601], [0.374, 0.409, 18.521], [0.435, 4.027, 14.092], [2.781, 5.484, 14.87], [6.296, 5.444, 13.853], [9.966, 2.124, 17.19], [6.581, 0.775, 16.723], [5.624, 7.328, 16.66], [9.872, 2.66, 19.084], [9.136, 3.74, 16.942], [1.482, 5.369, 11.968], [4.55, 4.86, 14.455], [0.5, 10.068, 15.33], [0.206, 6.574, 15.209], [1.331, 2.693, 17.014], [3.333, 9.876, 13.426], [3.097, 1.859, 16.035], [1.372, 8.082, 17.049]]}, "structure_after_r2SCAN": {"cell_angstrom": [10.5, 10.5, 30.0], "elements": "O Si O Si O O Si Si O Si O Si O O O O Si O O O O Si Si O O O Si O O O O O Si O O O O Si O O O O Si O O Si Si Si O O O Si O O Si O O O O O O Si Si O O O O O Si Si Si Si O O O O O Hf O Hf O Hf O O O O Hf O O O Hf O O O Hf Hf O O O O O Hf O O O Hf O O O O O Hf Hf Hf Hf Hf Hf O O Hf O O O O Hf Hf O Hf O O Hf O Hf O O O O Hf Hf Hf O O O O O Ta O O O Sn O O O O O O O O Ta Ta Ta O O O Ta Sn O O O Ta O", "tags": "110001111000001110101000011001101010100010010100000011001001111111111100121211121111221212211211111221221222122112122122212212122222111122121211111111111111111111111111111", "positions_angstrom": [[10.03, 1.748, 14.949], [6.646, 2.25, 11.329], [5.775, 4.204, 5.72], [0.482, 7.724, 6.364], [7.397, 4.171, 7.73], [2.974, 4.146, 10.216], [5.643, 10.069, 11.119], [0.193, 7.07, 16.463], [6.326, 3.621, 12.109], [7.151, 4.893, 6.284], [1.87, 5.605, 8.599], [2.647, 4.184, 8.609], [4.549, 8.046, 6.622], [10.038, 4.964, 7.595], [6.819, 2.588, 9.77], [7.695, 5.206, 9.762], [6.622, 6.398, 9.832], [0.224, 9.252, 5.819], [7.578, 7.702, 9.912], [6.677, 8.81, 7.734], [5.455, 1.157, 11.528], [1.114, 0.074, 6.272], [10.056, 5.0, 5.964], [2.691, 8.866, 8.525], [0.391, 0.531, 7.64], [1.962, 9.117, 11.13], [2.908, 5.46, 11.219], [0.072, 7.45, 7.939], [1.223, 1.496, 5.491], [10.129, 6.017, 10.085], [0.14, 1.998, 12.365], [8.544, 4.627, 5.46], [3.065, 8.504, 10.096], [0.797, 4.043, 5.484], [1.93, 2.211, 14.266], [3.434, 2.932, 5.775], [6.872, 10.158, 10.06], [5.918, 7.465, 7.253], [4.088, 4.281, 7.874], [10.306, 6.548, 5.482], [1.966, 7.639, 13.33], [8.363, 1.619, 7.825], [0.286, 5.98, 8.62], [9.55, 3.564, 10.613], [2.669, 10.062, 6.325], [6.731, 5.182, 12.36], [9.507, 0.617, 8.448], [7.537, 9.067, 9.08], [5.611, 6.534, 8.545], [2.092, 7.518, 6.312], [8.942, 9.605, 8.552], [4.738, 3.371, 6.678], [8.091, 1.706, 11.846], [9.888, 1.098, 9.955], [7.131, 2.637, 8.215], [1.788, 3.089, 7.737], [8.366, 5.388, 12.189], [5.706, 2.26, 7.448], [6.842, 6.506, 6.316], [4.646, 8.202, 14.985], [4.447, 9.325, 10.326], [9.537, 2.054, 11.192], [1.96, 9.157, 12.764], [5.951, 6.146, 11.28], [3.871, 5.109, 12.498], [0.571, 9.816, 13.328], [5.911, 9.276, 12.49], [7.055, 8.805, 19.15], [0.429, 2.611, 13.82], [8.987, 5.056, 10.702], [1.808, 2.898, 6.1], [3.081, 8.616, 6.959], [1.684, 0.468, 16.35], [1.464, 9.534, 24.185], [7.022, 3.804, 19.223], [4.964, 9.532, 24.181], [6.496, 6.049, 18.288], [-0.037, 7.151, 19.974], [9.318, 6.955, 17.38], [3.215, 3.134, 23.747], [1.566, 3.011, 19.714], [3.152, 1.734, 20.017], [6.167, 0.986, 18.47], [1.769, 8.238, 19.434], [3.217, 4.604, 22.356], [6.716, 4.602, 22.366], [5.141, 4.332, 18.214], [1.473, 7.091, 24.13], [9.894, 8.88, 18.937], [-0.286, 4.606, 22.369], [6.714, 3.13, 23.752], [-0.108, 5.368, 19.024], [4.978, 0.641, 20.579], [8.464, 7.09, 24.137], [3.336, 7.023, 19.968], [-0.218, 1.806, 20.006], [5.896, 3.018, 16.832], [4.846, 8.411, 20.414], [1.604, 6.042, 20.611], [1.468, 4.282, 24.177], [6.718, 1.877, 22.166], [5.108, 9.741, 18.885], [3.223, 7.132, 22.171], [-0.293, 1.88, 22.171], [3.393, 5.435, 18.653], [4.967, 5.721, 22.654], [-0.288, 9.852, 22.372], [6.717, 7.13, 22.175], [4.328, 7.972, 18.02], [3.213, 9.852, 22.365], [8.462, 4.281, 24.185], [8.49, 5.036, 18.379], [1.67, 4.498, 18.208], [3.216, 8.383, 23.758], [1.224, 9.834, 18.288], [-0.286, 8.385, 23.765], [8.464, 5.722, 22.661], [1.358, 0.538, 20.49], [4.966, 1.838, 24.117], [6.714, 8.382, 23.761], [3.213, 1.877, 22.166], [8.414, 1.101, 20.491], [6.716, 9.849, 22.367], [4.966, 7.088, 24.131], [8.215, 8.777, 17.404], [-0.287, 3.134, 23.755], [6.36, 0.725, 14.608], [4.965, 10.966, 22.648], [-0.284, 7.133, 22.18], [8.462, 9.533, 24.189], [1.463, 10.969, 22.654], [4.962, 4.28, 24.178], [6.523, 7.131, 20.098], [3.238, 6.913, 10.506], [4.828, 5.616, 16.183], [8.441, 6.321, 20.318], [1.463, 1.842, 24.122], [8.463, 10.969, 22.655], [6.592, 2.047, 20.074], [1.467, 5.722, 22.655], [4.675, 3.039, 19.737], [8.46, 1.839, 24.128], [9.044, 9.629, 15.883], [5.015, 5.84, 20.562], [4.227, 0.807, 15.967], [1.132, 5.928, 13.748], [7.196, 7.493, 16.216], [1.271, 6.025, 16.986], [6.115, 9.636, 16.936], [4.965, 9.945, 14.085], [3.192, 10.695, 18.663], [8.126, 1.38, 16.739], [4.191, 3.163, 14.766], [3.331, 3.212, 17.435], [-0.08, 0.931, 18.184], [0.194, 4.193, 13.938], [2.574, 5.432, 14.759], [6.186, 5.483, 13.847], [9.637, 2.527, 16.868], [6.264, 1.221, 16.452], [5.395, 7.441, 16.492], [9.418, 3.145, 18.755], [8.802, 4.156, 16.58], [1.425, 5.487, 11.906], [4.396, 4.9, 14.339], [0.236, 10.201, 15.182], [-0.129, 6.842, 14.887], [1.01, 3.1, 16.751], [3.17, 10.078, 13.331], [2.846, 2.088, 15.94], [0.861, 8.597, 16.598]]}, "run_times": ["melt and quench of 2 cells with the learned potential PET-MAD, 64 runs (171 atoms): 2,475 to 5,397 s each on 4 vCPUs (AMD EPYC, Intel Xeon).", "r²SCAN relaxation, 128 runs (171 atoms): 139 to 2,448 s each on 16 vCPUs (AMD EPYC, Intel Xeon).", "HSE06 single point, 4 runs (171 atoms): 484 to 1,053 s each on 16 vCPUs (AMD EPYC, Intel Xeon)."]}